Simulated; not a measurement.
{"formula": "Mg3Fe3(PO4)4", "space_group": "P1", "property": "magnetic ground state among collinear orders", "method": {"name": "r²SCAN+U (U = 2.5 eV on Fe)", "program": "dft", "known_error": "On oxides and halides with a U in our tests, it told rightly whether a magnet has a net moment or is an antiferromagnet in 158 of 184, missed measured ordered moments by 0.3 μB on average, and gave an order to 10 of 11 that really have none. Its competing phases and elements may have used one too. Put on one zero, their energies agreed within 0.13 meV per atom in nine of ten, but about one magnetic run in fifty ended in another state."}, "notes": ["The moments are spins alone, and a site's is that within a sphere whose radius is about 0.4 of its atom's shortest bond.", "A label such as Fe1 counts that element's sites, in the structure's order.", "In our tests on oxides, the gap in r²SCAN with a U missed measured ones by 0.5 eV on average, and was about as often too wide as too narrow."], "caution": "Some of these results are doubtful; see the notes after them.", "structure": {"cell": {"a": 5.141, "b": 7.62, "c": 8.31, "alpha": 90.2, "beta": 90.29, "gamma": 94.63}, "sites": [["Mg", "1a", 0, 0, 0], ["Mg", "1a", 0.0946, 0.1108, 0.6477], ["Mg", "1a", 0.503, 0.4981, 0.5016], ["Fe", "1a", 0.4134, 0.377, 0.1477], ["Fe", "1a", 0.5943, 0.6167, 0.8557], ["Fe", "1a", 0.9155, 0.8812, 0.3553], ["P", "1a", 0.0415, 0.6985, 0.6935], ["P", "1a", 0.4651, 0.7986, 0.1927], ["P", "1a", 0.5381, 0.1983, 0.8059], ["P", "1a", 0.9672, 0.2989, 0.3121], ["O", "1a", 0.0483, 0.2378, 0.1423], ["O", "1a", 0.0621, 0.8596, 0.5821], ["O", "1a", 0.1823, 0.4389, 0.3639], ["O", "1a", 0.2008, 0.8801, 0.1949], ["O", "1a", 0.3067, 0.6189, 0.6949], ["O", "1a", 0.3148, 0.0645, 0.8587], ["O", "1a", 0.4469, 0.2593, 0.6385], ["O", "1a", 0.4419, 0.6381, 0.0792], ["O", "1a", 0.5633, 0.3557, 0.9238], ["O", "1a", 0.5517, 0.7422, 0.363], ["O", "1a", 0.6812, 0.9345, 0.1361], ["O", "1a", 0.7001, 0.3762, 0.3096], ["O", "1a", 0.8011, 0.1165, 0.8016], ["O", "1a", 0.8254, 0.5621, 0.6365], ["O", "1a", 0.958, 0.7555, 0.8642], ["O", "1a", 0.9537, 0.1434, 0.4302]], "relaxed_in": "r²SCAN+U (U = 2.5 eV on Fe)", "starting_structure": "a calculated one from the Materials Project"}, "values": {"magnetic_order": "ferrimagnetic", "kind_of_order_is_decided_in_this_method": false, "net_moment_μB_per_formula_unit": 4.0, "magnetisation_T": 0.14, "site_moments_μB": {"Fe1": 3.38, "Fe2": 3.38, "Fe3": -3.38, "O1": 0.03, "O4": -0.03, "O5": 0.03, "O8": 0.05, "O9": 0.05, "O10": -0.03, "O12": 0.03, "O15": 0.03}, "list_of_orders": [{"order": "spins opposed in none of the Fe1–Fe2 pairs at 3.14 Å, none of the Fe1–Fe3 pairs at 4.73 Å, all at 4.76 Å, all of the Fe2–Fe3 pairs at 4.86 Å and all of the Fe1–Fe3 pairs at 5.05 Å", "energy_meV_per_magnetic_atom": -2.1}, {"order": "spins opposed in none of the Fe1–Fe2 pairs at 3.14 Å, all of the Fe1–Fe3 pairs at 4.73 Å, all at 4.76 Å, all of the Fe2–Fe3 pairs at 4.86 Å and none of the Fe1–Fe3 pairs at 5.05 Å", "energy_meV_per_magnetic_atom": -1.9}, {"order": "spins opposed in none of the Fe1–Fe2 pairs at 3.14 Å, none of the Fe1–Fe3 pairs at 4.73 Å, none at 4.76 Å, all of the Fe2–Fe3 pairs at 4.86 Å and all of the Fe1–Fe3 pairs at 5.05 Å", "energy_meV_per_magnetic_atom": -1.9}, {"order": "the ground state's order (spins opposed in none of the Fe1–Fe2 pairs at 3.14 Å, all of the Fe1–Fe3 pairs at 4.73 Å, all at 4.76 Å, all of the Fe2–Fe3 pairs at 4.86 Å and all of the Fe1–Fe3 pairs at 5.05 Å)", "energy_meV_per_magnetic_atom": -1.6}, {"order": "spins opposed in all of the Fe1–Fe2 pairs at 3.14 Å, none of the Fe1–Fe3 pairs at 4.73 Å, none at 4.76 Å, all of the Fe2–Fe3 pairs at 4.86 Å and all of the Fe1–Fe3 pairs at 5.05 Å", "energy_meV_per_magnetic_atom": -0.2}, {"order": "parallel spins", "energy_meV_per_magnetic_atom": 0}]}, "ground_state": {"method": "r²SCAN+U", "program": "dft", "energy_above_hull_meV_per_atom": 7}, "notes_on_the_results": {"notes": ["By their coarse meshes of k-points, the list's energies can be several meV off.", "The magnetic order is undecided, since the lowest states are too close to rank with confidence. One of them has opposed spins and no net moment, and the values are for another. Spins are parallel out to 3.14 Å, and opposed in all of the Fe1–Fe3 pairs at 4.73 Å and in all at 4.76 Å.", "No state is clearly lower than this one, of those found from 33 collinear starts. The list's distances and energies, per Fe, are from rougher runs with fewer k-points, on the structure relaxed from parallel spins. With the full k-points, and relaxed only where that promised a gain, this state lies 1.6 meV per Fe below parallel spins. Relaxing this order promised next to no gain, so its structure is the one to which the parallel start relaxed. The list leaves out further states, from −1.8 up.", "The electrons with a U may settle in several states, and this is the lowest that a search found in this cell."]}}